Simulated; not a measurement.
{"formula": "CuSbF5", "space_group": "C2/c", "property": "magnetic ground state among collinear orders", "method": {"name": "r²SCAN+U+rVV10 (U = 3 eV on Cu)", "program": "dft", "known_error": "It can choose the wrong order, or give one to a crystal that really has none, and on three antiferromagnets of divalent Cu in our tests, r²SCAN with a U made the strongest coupling 1.3 to 1.9 times the measured one. Its competing phases and elements may have used any of our builds. Put on one zero, their energies agreed within 0.13 meV per atom in nine of ten, but about one magnetic run in fifty ended in another state."}, "notes": ["The moments are spins alone, and a site's is that within a sphere whose radius is about 0.4 of its atom's shortest bond.", "A label such as F3 counts that element's sites, in the structure's order.", "The values with spin–orbit coupling rest on a further run, with no atom moved and the spins started along c. All the others leave it out.", "In our tests on five chlorides and bromides, the gap in r²SCAN with a U was up to 1.5 eV too narrow. We have tested no fluoride, whose gap may be several eV too narrow."], "caution": "Some of these results are doubtful; see the notes after them.", "structure": {"cell": {"a": 7.798, "b": 7.069, "c": 7.483, "beta": 107.49}, "sites": [["Cu", "4a", 0, 0, 0], ["Sb", "4e", 0, 0.4894, 0.25], ["F", "4e", 0, 0.0527, 0.25], ["F", "8f", -0.068, 0.3163, 0.9039], ["F", "8f", 0.2481, -0.0648, 0.5677]], "relaxed_in": "r²SCAN+U+rVV10 (U = 3 eV on Cu)", "starting_structure": "a calculated one from the Alexandria database"}, "values": {"magnetic_order": "antiferromagnetic", "kind_of_order_is_decided_in_this_method": true, "net_moment_μB_per_formula_unit": 0.0, "site_moments_μB": {"Cu": [0.8, -0.8], "F3": [0.04, -0.04]}, "with_spin_orbit": {"sizes_of_spin_moments_μB": {"Cu": 0.79}}, "without_it_on_the_same_k_points": {"sizes_of_spin_moments_μB": {"Cu": 0.8}}, "list_of_orders": [{"order": "spins opposed in all of the Cu–Cu pairs at 3.73 Å and all at 5.27 Å", "energy_meV_per_magnetic_atom": -28}, {"order": "the ground state's order (spins opposed in all of the Cu–Cu pairs at 3.73 Å and none at 5.27 Å)", "energy_meV_per_magnetic_atom": -28}, {"order": "spins opposed in all of the Cu–Cu pairs at 3.73 Å and half at 5.27 Å", "energy_meV_per_magnetic_atom": -28}, {"order": "spins opposed in half of the Cu–Cu pairs at 3.73 Å and all at 5.27 Å", "energy_meV_per_magnetic_atom": -14.1}, {"order": "parallel spins", "energy_meV_per_magnetic_atom": 0}]}, "ground_state": {"method": "r²SCAN+U+rVV10", "program": "dft", "energy_above_hull_meV_per_atom": 46}, "notes_on_the_results": {"notes": ["By their coarse meshes of k-points, the list's energies can be several meV off.", "The crystal's relaxation moved far from the starting structure.", "Spins are opposed in all of the Cu–Cu pairs at 3.74 Å and in none at 5.26 Å. The spins form alternating (001) layers, 3.6 Å apart. The pairs that F bridges at over 140° are Cu–F–Cu at 3.74 Å (157°), all opposed.", "This is the lowest state found from 16 collinear starts. The list's distances and energies, per Cu, are from rougher runs with fewer k-points, on the structure relaxed from parallel spins. With the two compared states relaxed and with the full k-points, this state lies 29 meV per Cu below parallel spins. The order that is lowest in the list has no final run to set against this one, so the pattern of the opposed spins is in doubt. The list leaves out further states, from −14.0 up.", "The electrons with a U may settle in several states, and this is the lowest that a search found in this cell."]}}